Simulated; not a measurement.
{"material": "amorphous Hf₅₇Al₂₆Ti₁₇ oxide", "family": "amorphous high-κ oxides", "design": {"base": "Hf", "second": "Ti", "second_percent": 17, "third": "Al", "third_percent": 26, "fourth": null, "fourth_percent": 0, "nitrogen": 0}, "nominal_atomic_percent": {"Al": 9.06, "Hf": 19.86, "O": 65.16, "Ti": 5.92}, "method": "One cell of this glass, which learned potentials quenched from the melt and DFT then relaxed. One cell's values scatter about the glass's. Springs kept the hot anions from pairing. So fast a quench leaves more disorder than a real glass has, and the composition may really crystallise or unmix. VASP then calculated the cells in r²SCAN+rVV10 at one k-point, without spin. A cell counts as relaxed if no force is over 0.15 eV/Å. A learned potential proposes how the ions follow a strain or a field, and directions in which it slides are pinned. That can leave one cell's modulus a fifth too high. The moduli are Voigt's averages, an upper bound. Neighbours are counted within 1.32 times the cation's usual distance to its three nearest anions, and their means are over the cations. The mean bond length averages each kind of bond's median. The formation energy is from the elements' crystals and molecules, whose runs had their own cutoff and k-meshes, with no correction. The electrons' responses are plain r²SCAN's. The spectrum is of independent electrons on a finer mesh, with the empty bands raised by HSE06's shift. Tauc's line is fitted where α is 30,000 to 200,000 per cm, and no gap is given where it ends well below the cells' lowest transitions. The index is at 633 nm, from ε∞ in a finite field, with that spectrum's dispersion.", "check_against_measurements": {"summary": "Against measurements on dense films and bulk glasses of oxides and oxynitrides, this method's mean error, and its root-mean-square error in a change, were: density 1% low and 5% (45 cases); Young's modulus 18% low and 21% (29 cases); index 1% high and 3% (34 cases); dielectric constant κ 3% low and 37% (76 cases); Tauc gap 13% low and 23% (31 cases, and 1 with no value). Over amorphous materials of all sorts, they were 1% high and 2% for 50 bond lengths, and 1% high and 13% for 53 coordination numbers. No formation energy or thermal conductivity was compared.", "properties": {"density": {"bar": "met", "least_change_taken_as_resolved": "12%"}, "Young's modulus": {"bar": "missed, with an error in a change of 21% (23% among films), against a bar of 11% and 64% for predicting no change", "least_change_taken_as_resolved": "26%"}, "refractive index": {"bar": "missed, with an error in a change of 4.1% among films, against a bar of 3.5% and 19% for predicting no change", "least_change_taken_as_resolved": "7%"}, "dielectric constant κ": {"bar": "missed, with an error in a change of 37% (45% among films), against a bar of 15% and 90% for predicting no change", "least_change_taken_as_resolved": "57%"}, "Tauc gap": {"bar": "missed, with an error in a change of 23%, against a bar of 9% and 39% for predicting no change", "least_change_taken_as_resolved": "26%"}, "mean bond length": {"bar": "missed, with an error in a change of 2.7% among films, against a bar of 2% and 22% for predicting no change", "least_change_taken_as_resolved": "4%"}, "mean coordination number": {"bar": "missed, with an error in a change of 13% (15% among films), against a bar of 10% and 69% for predicting no change", "least_change_taken_as_resolved": "17%"}}}, "atoms_in_the_cell": {"Al": 8, "Hf": 20, "O": 64, "Ti": 6}, "density_g_per_cm3": 7.364, "youngs_modulus_gpa": 161.687, "mean_coordination": 5.912, "mean_bond_length_angstrom": 2.026, "formation_energy_ev_per_atom": -3.538, "bulk_modulus_gpa": 139.752, "shear_modulus_gpa": 61.846, "failures": [], "structure_from_the_learned_potential": {"cubic_cell_side_angstrom": 10.496, "positions_angstrom": {"Al": [[2.188, 5.372, 9.473], [8.403, 2.248, 0.324], [0.885, 5.915, 4.108], [3.552, 9.262, 7.247], [9.249, 4.916, 5.994], [9.436, 2.852, 8.329], [1.277, 4.067, 7.106], [1.404, 10.264, 8.752]], "Hf": [[7.828, 9.878, 1.954], [8.259, 2.539, 3.765], [0.559, 7.595, 7.103], [5.054, 5.717, 7.601], [0.272, 10.418, 4.329], [8.545, 8.076, 4.848], [3.169, 4.989, 2.494], [5.27, 2.302, 2.249], [3.12, 2.141, 8.407], [6.448, 0.266, 5.556], [4.623, 3.108, 5.545], [8.364, 6.238, 8.593], [6.243, 5.114, 0.569], [6.154, 2.72, 8.659], [1.561, 2.879, 4.329], [3.752, 10.275, 3.921], [0.982, 7.885, 1.249], [0.386, 3.738, 1.189], [2.047, 0.403, 1.162], [3.375, 7.184, 4.75]], "O": [[5.836, 9.506, 4.037], [4.695, 1.796, 9.538], [5.914, 2.019, 6.735], [4.47, 3.715, 7.676], [0.216, 2.659, 7.24], [1.953, 8.668, 8.027], [8.762, 0.46, 0.491], [1.28, 2.08, 1.907], [1.135, 9.641, 2.633], [3.874, 5.924, 9.198], [2.758, 5.237, 4.543], [6.152, 3.336, 3.781], [2.6, 3.052, 6.164], [3.839, 8.427, 3.114], [4.166, 7.184, 6.587], [7.489, 9.128, 6.355], [3.866, 0.79, 2.033], [6.463, 4.752, 9.012], [2.974, 8.963, 0.758], [2.697, 0.389, 7.561], [3.506, 3.14, 3.465], [5.523, 4.874, 5.746], [9.225, 6.649, 6.439], [10.301, 5.932, 1.163], [9.335, 8.38, 1.137], [7.043, 1.22, 2.555], [7.319, 5.374, 2.293], [8.805, 4.45, 7.669], [9.679, 7.757, 8.788], [5.998, 9.331, 1.317], [4.568, 8.592, 8.823], [4.896, 1.293, 4.55], [10.157, 10.466, 8.373], [5.219, 10.022, 7.031], [5.05, 6.868, 0.889], [1.95, 6.763, 2.723], [9.806, 3.212, 10.03], [9.066, 2.948, 1.907], [10.253, 1.909, 4.22], [4.713, 4.109, 1.443], [6.727, 2.982, 0.492], [1.411, 7.134, 5.344], [8.016, 1.351, 5.287], [1.974, 1.156, 9.813], [8.933, 9.828, 3.655], [8.245, 4.331, 4.725], [9.739, 6.742, 3.638], [2.168, 4.609, 0.686], [2.032, 3.75, 8.752], [3.14, 9.173, 5.474], [1.946, 6.987, 10.244], [0.423, 4.584, 5.496], [7.062, 6.734, 5.014], [4.885, 6.167, 3.42], [10.266, 9.07, 5.727], [7.494, 7.921, 2.826], [7.999, 1.99, 8.88], [0.979, 4.396, 3.048], [1.161, 5.767, 7.868], [0.736, 9.57, 10.421], [7.502, 9.394, 9.191], [7.907, 6.289, 0.041], [6.682, 6.992, 7.881], [2.086, 0.899, 4.429]], "Ti": [[3.779, 7.719, 10.219], [9.363, 9.562, 9.654], [5.561, 8.09, 2.504], [6.392, 8.87, 7.936], [6.512, 5.339, 4.148], [8.764, 6.64, 1.838]]}}, "structure_relaxed_by_dft": {"cubic_cell_side_angstrom": 10.475, "positions_angstrom": {"Al": [[2.172, 5.362, 9.46], [8.395, 2.249, 0.309], [0.875, 5.896, 4.108], [3.555, 9.177, 7.22], [9.236, 4.91, 5.977], [9.425, 2.815, 8.291], [1.283, 4.054, 7.103], [1.424, 10.232, 8.731]], "Hf": [[7.81, 9.866, 1.946], [8.24, 2.556, 3.752], [0.536, 7.595, 7.106], [5.056, 5.72, 7.59], [0.268, 10.408, 4.331], [8.54, 8.063, 4.834], [3.177, 4.986, 2.489], [5.233, 2.283, 2.281], [3.123, 2.124, 8.352], [6.448, 0.271, 5.534], [4.62, 3.113, 5.518], [8.346, 6.191, 8.575], [6.228, 5.087, 0.57], [6.147, 2.718, 8.64], [1.554, 2.88, 4.318], [3.728, 10.258, 3.917], [0.979, 7.877, 1.269], [0.385, 3.739, 1.185], [2.032, 0.408, 1.143], [3.351, 7.173, 4.735]], "O": [[5.817, 9.472, 4.018], [4.691, 1.784, 9.506], [5.865, 1.982, 6.722], [4.483, 3.717, 7.657], [0.252, 2.618, 7.227], [1.966, 8.617, 8.041], [8.762, 0.471, 0.502], [1.283, 2.082, 1.917], [1.125, 9.627, 2.633], [3.854, 5.916, 9.163], [2.758, 5.206, 4.546], [6.134, 3.346, 3.788], [2.612, 3.041, 6.157], [3.82, 8.414, 3.102], [4.144, 7.201, 6.588], [7.5, 9.134, 6.343], [3.839, 0.784, 2.035], [6.459, 4.767, 8.981], [2.965, 8.95, 0.763], [2.718, 0.347, 7.543], [3.502, 3.133, 3.461], [5.51, 4.887, 5.739], [9.192, 6.635, 6.431], [10.281, 5.923, 1.17], [9.313, 8.373, 1.134], [7.029, 1.224, 2.56], [7.289, 5.371, 2.297], [8.782, 4.407, 7.63], [9.647, 7.719, 8.789], [5.988, 9.303, 1.295], [4.576, 8.57, 8.81], [4.904, 1.298, 4.5], [10.155, 10.395, 8.33], [5.204, 9.958, 6.966], [5.009, 6.827, 0.895], [1.952, 6.756, 2.747], [9.791, 3.219, 9.988], [9.044, 2.962, 1.894], [10.22, 1.914, 4.188], [4.701, 4.08, 1.444], [6.728, 2.994, 0.463], [1.399, 7.089, 5.361], [7.998, 1.401, 5.302], [1.971, 1.16, 9.774], [8.904, 9.818, 3.659], [8.229, 4.362, 4.698], [9.725, 6.732, 3.64], [2.168, 4.61, 0.686], [2.052, 3.74, 8.741], [3.084, 9.146, 5.452], [1.932, 6.973, 10.24], [0.424, 4.56, 5.489], [7.018, 6.766, 5.01], [4.861, 6.155, 3.416], [10.254, 9.043, 5.719], [7.486, 7.91, 2.816], [7.989, 1.966, 8.85], [0.972, 4.395, 3.041], [1.123, 5.745, 7.871], [0.734, 9.553, 10.399], [7.485, 9.404, 9.182], [7.889, 6.267, 0.051], [6.688, 6.991, 7.854], [2.076, 0.908, 4.437]], "Ti": [[3.761, 7.7, 10.195], [9.343, 9.532, 9.629], [5.541, 8.082, 2.504], [6.399, 8.858, 7.91], [6.506, 5.346, 4.154], [8.73, 6.625, 1.82]]}}, "run_times": ["melt and quench on the learned potential PET-MAD-S 1.6 (with VASP's single points, to correct its pressure), 6 runs (98 to 103 atoms): 5,550 to 8,080 s each on 4 vCPUs (AMD EPYC).", "r²SCAN+rVV10 relaxation in VASP, 6 runs (98 to 103 atoms): 341 to 2,100 s each on 16 vCPUs (AMD EPYC, Intel Xeon).", "r²SCAN response to a field in VASP, 4 runs (98 to 103 atoms): 1,607 to 1,935 s each on 16 vCPUs (AMD EPYC).", "r²SCAN+rVV10 force constants in VASP, 4 runs (98 to 103 atoms): 748 to 1,114 s each on 16 vCPUs (AMD EPYC, Intel Xeon).", "r²SCAN+rVV10 elastic constants in VASP, with no result: 1,055 s on 16 vCPUs (Intel Xeon).", "HSE06 levels in VASP, 4 runs (98 to 103 atoms): 191 to 305 s each on 16 vCPUs (AMD EPYC, Intel Xeon).", "r²SCAN optical spectrum in VASP, 4 runs (98 to 103 atoms): 496 to 834 s each on 16 vCPUs (AMD EPYC, Intel Xeon).", "r²SCAN+rVV10 elastic constants in VASP, 5 runs (98 to 103 atoms): 1,037 to 1,550 s each on 16 vCPUs (AMD EPYC, Intel Xeon)."]}